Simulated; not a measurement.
{"material": "Pd(001) on GeO₂(101) (rutile structure)", "family": "metal films on oxides and halides", "design": {"metal": "Pd(001)", "substrate": "r-GeO2(101)"}, "interface": "Pd(001) on GeO₂(101) (rutile structure)", "metal_structure": "fcc", "model": "A clean film on a clean face, at 0 K. It is strained to a common cell with at least six of its atoms to a layer, and never to a smaller one or a multiple of that, even where the two lattices match, so it usually meets the face at many different sites. The work of adhesion is the work to part them, or twice the metal's surface energy if that is less. The contact angle follows from it by the Young–Dupré equation.", "method": "r²SCAN+rVV10 with PAW at 450 eV, in the DFT code. The learned potential PET-MAD searched for the face's reconstruction and the film's placing, and DFT relaxed the lowest that it found, with the ceramic's lower half held and the film's outer layers rigid. There is no dipole correction. Each material's crystal and surface energy, and an insulator's band edges, were calculated once beforehand, and aren't among this design's timed runs.", "check_against_measurements": {"summary": "The work of adhesion was compared with published wetting, mostly read at second hand (Harding 1970, Ogino 1973, Li 1992, Gladkikh 2015, and others). Nearly all is of liquid drops, whose works were divided by 0.78, the median ratio of the liquids' measured tensions to the calculated surface energies. On 46 pairs, changes were 0.73 J/m² off, against 0.84 for predicting none, but changes of substrate alone were no better than predicting none, and Fe, Co and Ni on silica came out about 1 J/m² too low. So the least change is supported only for a change of metal. A single contact angle, fitted to all pairs, does better, at 0.60. Pairs that reacted in the laboratory were left out, though some are allowed here, such as Ti on MgO. The angle was not scored, and the height and the barrier are unchecked. Three pairs that were found later, on Y₂O₃ and BaTiO₃, were missed by 0.4 to 0.6 J/m², and leave those figures nearly as they are. Only 16 of the listed crystals were compared, so the rest are unchecked, as are films of Sb, Bi and compounds.", "properties": {"work of adhesion": {"bar": "missed, with an error in a change of 0.73 J/m² where at most 0.45 was allowed, and 73% of signs right where 80% were needed", "least_change_taken_as_resolved": "0.8 J/m²"}}, "failed": {"a work of adhesion's change between two substrates": "an error in a change of 0.68 J/m², against a bar of 0.45 and 0.60 for predicting no change"}}, "work_of_adhesion_J_per_m2": 1.63, "work_to_part_J_per_m2": 1.63, "work_to_part_before_sides_relax_J_per_m2": 2.36, "work_to_part_by_PET_MAD_J_per_m2": 1.09, "given_back_as_sides_relax_J_per_m2": {"film": 0.16, "ceramic": 0.58}, "contact_angle_degrees": 103, "metal_surface_energy_J_per_m2": 2.1, "ceramic_surface_energy_mean_of_both_faces_J_per_m2": 2.03, "first_layer_above_highest_ceramic_atom_angstrom": 1.67, "first_layer_to_nearest_ceramic_atom": {"Pd–O": {"least_angstrom": 2.05, "mean_angstrom": 2.19, "film_atoms": 6, "film_atoms_near_the_least": 6, "near_means_within_angstrom": 0.35}, "Pd–Ge": {"least_angstrom": 2.53, "mean_angstrom": 2.78, "film_atoms": 6, "film_atoms_near_the_least": 4, "near_means_within_angstrom": 0.35}}, "in_the_top_angstrom_of_a_cell_of_the_bare_face": "2 O and 2 Ge", "area_angstrom2": 46.2, "film_principal_strains": [0.0654, -0.046], "angle_as_laid_between_film_shortest_in_plane_bond_and_face_shortest_repeat_degrees": 0.0, "k_mesh": [5, 3, 1], "electron_barrier_with_HSE06_edges_eV": 1.05, "ceramic_HSE06_gap_on_its_mesh_eV": 3.82, "barrier_range_over_the_middle_atoms_eV": 0.32, "barrier_definition": "The bulk's HSE06 conduction edge, lined up on the electrostatic potential at the slab's middle atoms, less the slab's r²SCAN+rVV10 Fermi level. The range is the span of those atoms' line-ups. That span is between single sites of a thin, relaxed slab, and isn't the mean's error. In 173 test designs the innermost atoms alone moved the mean by at most about 0.25 eV.", "bulk_HSE06_and_r2SCAN_edges_seconds_on_16_CPUs": 10, "structure_relaxed_by_PET_MAD": {"cell_angstrom": [[-5.251, 0.0, 0.0], [0.0, -8.795, 0.0], [0.0, 0.0, 27.418]], "elements": ["O", "O", "O", "O", "Ge", "Ge", "Ge", "Ge", "O", "O", "O", "O", "O", "O", "O", "O", "Ge", "Ge", "Ge", "Ge", "O", "O", "O", "O", "O", "O", "O", "O", "Ge", "Ge", "Ge", "Ge", "O", "O", "O", "O", "O", "O", "O", "O", "Ge", "Ge", "Ge", "Ge", "O", "O", "O", "O", "Pd", "Pd", "Pd", "Pd", "Pd", "Pd", "Pd", "Pd", "Pd", "Pd", "Pd", "Pd", "Pd", "Pd", "Pd", "Pd", "Pd", "Pd", "Pd", "Pd", "Pd", "Pd", "Pd", "Pd"], "positions_angstrom": [[-4.482, -1.453, 5.5], [-4.482, -5.85, 5.5], [-1.856, -0.744, 5.5], [-1.856, -5.141, 5.5], [-0.709, -1.858, 6.359], [-0.709, -6.256, 6.359], [-3.334, -4.736, 6.359], [-3.334, -0.338, 6.359], [-1.984, -2.987, 7.022], [-1.984, -7.385, 7.022], [-4.609, -3.606, 7.022], [-4.609, -8.004, 7.022], [-0.589, -1.297, 8.082], [-0.589, -5.695, 8.082], [-3.214, -0.901, 8.081], [-3.214, -5.298, 8.081], [-2.072, -2.256, 8.756], [-2.072, -6.653, 8.756], [-4.697, -4.34, 8.756], [-4.697, -8.738, 8.756], [-3.576, -3.053, 9.501], [-3.576, -7.451, 9.501], [-0.95, -3.543, 9.501], [-0.95, -7.941, 9.501], [-2.117, -1.371, 10.464], [-2.142, -5.766, 10.445], [-4.742, -0.826, 10.464], [-4.766, -5.226, 10.445], [-3.629, -2.187, 11.179], [-3.666, -6.57, 11.162], [-1.041, -4.422, 11.162], [-1.004, -0.011, 11.179], [-2.549, -3.578, 11.899], [-2.54, -7.965, 11.872], [-5.164, -3.026, 11.874], [-5.175, -7.412, 11.899], [-1.054, -0.798, 12.929], [-1.063, -5.218, 12.872], [-3.678, -1.398, 12.929], [-3.688, -5.771, 12.872], [-5.257, -2.29, 13.551], [-5.253, -6.607, 13.613], [-2.628, -4.383, 13.611], [-2.633, -8.701, 13.548], [-1.556, -2.967, 14.24], [-1.574, -7.309, 14.349], [-4.194, -3.68, 14.356], [-4.185, -8.03, 14.236], [-2.086, -5.476, 15.871], [-1.895, -2.536, 16.215], [-1.877, -8.611, 16.101], [-4.712, -5.506, 15.866], [-4.516, -2.353, 16.095], [-4.505, -8.423, 16.221], [-3.184, -6.905, 18.016], [-3.208, -4.075, 17.988], [-3.105, -1.098, 18.098], [-0.578, -6.892, 17.992], [-0.563, -4.062, 18.008], [-0.481, -1.074, 18.098], [-1.838, -5.483, 19.972], [-1.838, -2.551, 19.972], [-1.838, -8.415, 19.972], [-4.463, -5.483, 19.972], [-4.463, -2.551, 19.972], [-4.463, -8.415, 19.972], [-3.15, -6.949, 21.918], [-3.15, -4.017, 21.918], [-3.15, -1.086, 21.918], [-0.525, -6.949, 21.918], [-0.525, -4.017, 21.918], [-0.525, -1.086, 21.918]]}, "structure_relaxed_by_DFT": {"cell_angstrom": [[-5.251, 0.0, 0.0], [0.0, -8.795, 0.0], [0.0, 0.0, 27.418]], "elements": ["O", "O", "O", "O", "Ge", "Ge", "Ge", "Ge", "O", "O", "O", "O", "O", "O", "O", "O", "Ge", "Ge", "Ge", "Ge", "O", "O", "O", "O", "O", "O", "O", "O", "Ge", "Ge", "Ge", "Ge", "O", "O", "O", "O", "O", "O", "O", "O", "Ge", "Ge", "Ge", "Ge", "O", "O", "O", "O", "Pd", "Pd", "Pd", "Pd", "Pd", "Pd", "Pd", "Pd", "Pd", "Pd", "Pd", "Pd", "Pd", "Pd", "Pd", "Pd", "Pd", "Pd", "Pd", "Pd", "Pd", "Pd", "Pd", "Pd"], "positions_angstrom": [[-4.482, -1.453, 5.5], [-4.482, -5.85, 5.5], [-1.856, -0.744, 5.5], [-1.856, -5.141, 5.5], [-0.709, -1.858, 6.359], [-0.709, -6.256, 6.359], [-3.334, -4.736, 6.359], [-3.334, -0.338, 6.359], [-1.984, -2.987, 7.022], [-1.984, -7.385, 7.022], [-4.609, -3.606, 7.022], [-4.609, -8.004, 7.022], [-0.589, -1.297, 8.082], [-0.589, -5.695, 8.082], [-3.214, -0.901, 8.081], [-3.214, -5.298, 8.081], [-2.072, -2.256, 8.756], [-2.072, -6.653, 8.756], [-4.697, -4.34, 8.756], [-4.697, -8.738, 8.756], [-3.576, -3.053, 9.501], [-3.576, -7.451, 9.501], [-0.95, -3.543, 9.501], [-0.95, -7.941, 9.501], [-2.117, -1.367, 10.452], [-2.137, -5.765, 10.43], [-4.743, -0.832, 10.452], [-4.762, -5.228, 10.43], [-3.623, -2.189, 11.188], [-3.655, -6.575, 11.165], [-1.03, -4.419, 11.166], [-0.998, -0.01, 11.188], [-2.55, -3.583, 11.88], [-2.541, -7.972, 11.869], [-5.166, -3.023, 11.87], [-5.175, -7.41, 11.88], [-1.052, -0.798, 12.919], [-1.064, -5.228, 12.846], [-3.676, -1.401, 12.919], [-3.689, -5.765, 12.846], [-5.264, -2.28, 13.555], [-5.245, -6.595, 13.6], [-2.62, -4.397, 13.601], [-2.638, -8.714, 13.554], [-1.558, -2.99, 14.207], [-1.574, -7.289, 14.317], [-4.198, -3.704, 14.321], [-4.185, -8.006, 14.203], [-2.079, -5.543, 15.793], [-1.912, -2.483, 16.162], [-1.904, -8.599, 16.03], [-4.704, -5.444, 15.789], [-4.528, -2.376, 16.027], [-4.538, -8.487, 16.163], [-3.214, -6.916, 17.931], [-3.222, -4.1, 17.879], [-3.153, -1.112, 18.034], [-0.597, -6.878, 17.882], [-0.589, -4.061, 17.927], [-0.528, -1.069, 18.035], [-1.864, -5.488, 19.857], [-1.864, -2.556, 19.857], [-1.864, -8.42, 19.857], [-4.489, -5.488, 19.857], [-4.489, -2.556, 19.857], [-4.489, -8.42, 19.857], [-3.176, -6.954, 21.803], [-3.176, -4.022, 21.803], [-3.176, -1.09, 21.803], [-0.551, -6.954, 21.803], [-0.551, -4.022, 21.803], [-0.551, -1.09, 21.803]]}, "run_times": ["search of a film's placings with PET-MAD (72 atoms): 53 s on 16 vCPUs (AMD EPYC).", "r²SCAN+rVV10 relaxation of a slab, 5 runs (24 to 72 atoms): 26 to 224 s each on 16 vCPUs (AMD EPYC, Intel Xeon).", "r²SCAN+rVV10 levels of a slab (72 atoms): 57 s on 16 vCPUs (AMD EPYC)."]}